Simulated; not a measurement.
{"formula": "SnSe1.481Te0.519", "space_group": "P-3m1", "property": "random alloy", "of": {"alloy": "Sn(Se1-xTex)2", "x": 0.259}, "method": {"name": "r²SCAN+rVV10 on a special quasirandom cell of 81 atoms, at 0 K and without the entropy of mixing; the gap is HSE06's without spin–orbit coupling, self-consistent on one k-point, plus what a dense mesh adds in the end members, and with degenerate band edges averaged", "program": "The DFT code, and icet 4.0 for the arrangement", "known_error": "In our tests on 27 semiconductors to which it gave under 1 eV, HSE06 missed the measured gap by 0.2 eV on average."}, "notes": ["The distances are means over each shared site's 3 nearest atoms.", "The formation energy is relative to grey Sn, trigonal Te and trigonal Se.", "Coordinates of k are in the reciprocal axes of the conventional cell."], "structure": {"cell": {"a": 3.902, "c": 6.406}, "sites": [["Sn", "1a", 0, 0, 0], [{"Se": 0.741, "Te": 0.259}, "2d", "1/3", "2/3", 0.2529]], "relaxed_in": "r²SCAN+rVV10", "starting_structure": "one between the relaxed SnSe2 and SnTe2, both begun in the structure of SnSe2, which is a measured one from the Crystallography Open Database"}, "values": {"band_gap_eV": 0.73, "band_gap_with_spin_orbit_eV": null, "gap_type": "indirect", "valence_top_at": "near k = (0.08, 0.08, 0)", "conduction_bottom_at": "near k = (0, 0.47, 0.35)", "least_direct_gap_at_the_points_calculated_eV": 1.63, "bowing_at_this_x_eV": null, "end_members_gaps_in_this_structure_eV": {"SnSe2": 1.3}, "mixing_energy_meV_per_atom": 13.6, "interaction_parameter_eV_per_shared_site": 0.106, "formation_energy_eV_per_atom": -0.353, "density_g_per_cm3": 5.93, "volume_Å3_per_atom": 28.16, "volume_above_vegards_law_percent": 1.3, "mean_nearest_neighbour_distances_Å": {"Sn–Se": 2.73, "Sn–Te": 2.91}}, "ground_state": {"method": "r²SCAN+rVV10", "program": "dft", "energy_above_hull_meV_per_atom": 27}, "notes_on_the_results": {"notes": ["The gap with spin–orbit coupling has no value, since the coupling may have inverted r²SCAN+rVV10's bands, whose gap is 0.42 eV without it. Taken as it stands, the coupling's change of −0.05 eV would give 0.68 eV.", "The bowing has no value, since SnTe2 has no gap in this structure.", "Among measured and predicted phases the hull is of SnSe2 (P-3m1), Sn3Te4 (R-3m) and Te, and lies 13 meV per atom below the end members in this structure, from which the mixing energy is taken.", "The structure is the supercell's average, in SnSe2's symmetry, and the atoms lie up to 0.22 Å from its sites. A learned potential took the relaxation's first steps, and DFT finished it."]}, "run_times": {"this_property": ["r²SCAN+rVV10 single point, 3 runs (3 atoms): from 3 s (196 k-points) to 8 s (216 k-points) on 4 vCPUs, summing to 15 s.", "r²SCAN+rVV10 relaxation, 2 runs (3 atoms): 6 s (144 k-points, 6 steps) and 9 s (576 k-points, 4 steps) on 4 vCPUs.", "r²SCAN+rVV10 single point with band energies, 3 runs (3 atoms, 320 k-points): from 4 s (bands at 36 k-points) to 5 s (bands at 62 k-points) on 4 vCPUs, summing to 14 s.", "r²SCAN+rVV10+SOC single point with band energies (3 atoms, 196 k-points, bands at 13 k-points): 6 s on 4 vCPUs (Intel Xeon 6975P-C).", "The learned potential PET-MAD, first guess at the structure, which DFT may not use (3 atoms): 10 s on 4 vCPUs (AMD EPYC).", "r²SCAN+rVV10 single point, 4 runs (3 atoms): from 6 s (144 k-points, spin-polarised) to 9 s (450 k-points, spin-polarised, light settings) on 4 vCPUs (Intel Xeon), summing to 28 s.", "r²SCAN+rVV10 relaxation (3 atoms, 450 k-points, 10 steps): 20 s on 4 vCPUs (Intel Xeon).", "r²SCAN+rVV10 relaxation, 2 runs: 30 s (3 atoms, 2,560 k-points, 9 steps) and 4.5 min (81 atoms, 2×2×2 k-mesh, 7 steps) on 16 vCPUs (Intel Xeon).", "r²SCAN+rVV10 single point with band energies, 2 runs (3 atoms): 4 s (27 k-points, bands at 8 k-points) and 14 s (450 k-points, bands at 258 k-points) on 4 vCPUs (Intel Xeon).", "r²SCAN+rVV10 single point with band energies (81 atoms, 1 k-point, bands at 14 k-points): 2.7 min on 16 vCPUs (Intel Xeon).", "The learned potential PET-MAD, relaxations of the shaken end members, with the choice of their supercell (81 atoms): 57 s on 4 vCPUs (AMD EPYC).", "HSE06 single point with band energies, 3 runs (3 atoms, bands at 8 k-points): from 14 s (240 k-points) to 18 s (196 k-points) on 16 vCPUs (Intel Xeon), summing to 49 s.", "icet and the learned potential PET-MAD, search for a special quasirandom structure, and its relaxation to start DFT from (81 atoms): 65 s on 4 vCPUs (AMD EPYC).", "r²SCAN+rVV10+SOC single point with band energies (3 atoms, 27 k-points, bands at 8 k-points): 7 s on 4 vCPUs (Intel Xeon).", "r²SCAN+rVV10+SOC single point with band energies (81 atoms, 1 k-point, bands at 2 k-points): 3.2 min on 16 vCPUs (Intel Xeon).", "HSE06 single point with unfolded bands (81 atoms, 1 k-point, bands at 6 k-points): 77 min on 32 vCPUs (Intel Xeon).", "Together these used 45 vCPU-hours.", "Of these, the runs added for a random alloy's supercell (methods run: r²SCAN+rVV10, a learned potential, HSE06, r²SCAN+rVV10+SOC) used 45 vCPU-hours.", "A calculation may also rest on runs that weren't added for it.", "Its runs, timed or not, include those on its pure end members."]}}